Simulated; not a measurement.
{"property": "hyperfine couplings of a paramagnetic defect, as ESR and ENDOR would see them", "host": "anatase TiO₂", "formula": "TiO2", "defect": "N on a site of O", "symbol": "N_O", "charge": 2, "spin_S": "1/2", "method": "Every coupling is calculated by DFT, and not measured, in the plane-wave PAW program VASP 6.6.1 (a patched build), with the tensors as in Szász, Hornos, Marsman and Gali (Phys. Rev. B 88, 075202). Each is under its method's name: the screened hybrid HSE06; DD-PBE0, an unscreened hybrid with a share of 1/ε∞ = 0.166 of exact exchange (with ε∞ from r²SCAN in our DFT code); the meta-GGA r²SCAN; or the GGA PBEsol. With less exact exchange a trapped carrier tends to spread further. The cell has 162 sites, on r²SCAN's lattice from our DFT code, with the Γ point alone, a cutoff of 400 eV and the PAW files N, O and Ti_sv. The starting structure and the spin came from an earlier search over sites, shapes and spins, in r²SCAN and HSE06 in our DFT code. HSE06 relaxed it at that spin, aiming at forces under 0.05 eV/Å. Each method was then made self-consistent at that one structure and spin, from HSE06's orbitals. The contact term includes VASP's perturbative term for the core's polarisation at N, O and Ti, which VASP finds with a GGA's potential in every method. The calculation is scalar-relativistic, with no spin–orbit coupling, and so has no g shift and no orbital term. It has no vibrations either. Nuclear spins, moments and abundances are from EasySpin's table, after Stone (IAEA INDC(NDS)-0658 and 0650).", "lab_check": "For nuclei other than transition-metal guests' own, the method passed its check against 73 measured couplings of 45 centres: HSE06's median error in a coupling's size was 7%, with 65 within 30%. DD-PBE0's was 7%, r²SCAN's 10% and PBEsol's 19%. HSE06's median error in 16 measured quadrupole couplings' sizes was 8%, and 58 of 71 centres had the point group of their source's model. Signs weren't checked, and many of the measured values were read from abstracts or from others' tables. Another 8 measured centres have no finished calculation.", "known_error": "In tests in HSE06 on a few centres, the largest coupling of the atom with the most spin changed by up to 7% in a cell twice as large (5 centres, in SiC, AlN, Si₃N₄ and HfO₂), by up to 3% with a higher cutoff and finer grids (9 centres), and by under 1% when relaxed further (10). In the first two of those tests, weaker couplings changed by up to 11% and 6%. All of those were at the Γ point. For five more centres in smaller cells of InGaZnO₄, In₂O₃ and ZnO, three of them at a mean-value point, the higher cutoff and finer grids changed none by over 4%. In narrower gaps the spin reaches further, and the errors are larger: for Se⁺ in Si, in PBEsol, 512 sites on a mesh changed the nearest Si's coupling by about 20%, and a weaker one by over a factor of two. Each PAW file was tested on a few small radicals or free ions, against all-electron X2C in PySCF in the same functional, with the coupling's operator by our own code. Each isotope below has VASP's error in a for the worst test with s-like spin, and for the worst with pure p or d spin, whose a comes from polarisation alone, where there was such a test. Those errors are percentages of the all-electron HSE06 value, and a positive one lies on the side away from zero. With p or d spin, much of r²SCAN's and PBEsol's difference from HSE06 in a is this error in the core's treatment, so b and the atoms' spins compare the functionals more fairly. The field gradients weren't tested in that way. Quadrupole couplings of B, Zn, Ga, Ge and In may be somewhat off. Searching 61 defects again, with three times the random moves, found a lower state at 7 of their 183 stable charges (4%).", "definitions": "Couplings are for H = S·A·I, with the state's whole spin S, and include the sign of the isotope's magnetic moment. The isotropic part a is the contact term. The axial part b is half of the dipolar principal value of largest size, so an axial tensor has a + 2b along its axis and a − b across it. At g = 2, 28.0 MHz splits a line by 1 mT. Vzz is the electric field gradient's principal value of largest size, and η is |Vxx − Vyy|/|Vzz|. In the methods other than HSE06, b and Vzz are from the principal values whose axes lie nearest to HSE06's. An atom's spin is the net spin, in electrons, of all the space that is nearer to it than to any other atom, so a vacancy's is shared among its neighbours. The parts by angular momentum are those within its PAW sphere, which misses much of a diffuse orbital and can take in some of a neighbour's. Places are in Å from the defect's middle. They and the axes are in the Cartesian frame of the primitive cell below. A small v is a vacancy.", "notes": ["In the search this charge was never the lowest, at any Fermi level in the gap, so it would be seen only out of equilibrium, as after light or irradiation."], "structure_in_HSE06": {"in_words": "One N lies 0.53 Å from a 3-fold site of O, with 1 O at 1.37 Å and 3 Ti at 1.97 to 2.69 Å. Of the host's other atoms, these have drawn apart: Ti–O from 1.93 to 2.77 Å.", "atoms_as_element_x_y_z_spin": ["N 0.00 0.00 0.00 0.72", "O 0.00 0.96 0.97 0.26", "Ti -0.01 1.72 -0.97 -0.02", "Ti 0.01 -0.75 1.94 -0.01", "Ti 0.00 -2.59 -0.71 0.00", "O -1.89 1.52 -1.17 0.02", "O 1.90 1.51 -1.17 0.02"]}, "spin_on_all_atoms_by_element": {"HSE06": {"N": 0.72, "O": 0.32, "Ti": -0.03}, "DD-PBE0": {"N": 0.7, "O": 0.33, "Ti": -0.03}, "r²SCAN": {"N": 0.71, "O": 0.32, "Ti": -0.03}, "PBEsol": {"N": 0.64, "O": 0.36, "Ti": 0.0}}, "isotopes": {"¹⁴N": {"I": "1", "γ/2π_MHz/T": 3.078, "Q_barn": 0.02044, "natural_abundance_percent": 99.632, "tests_on_radicals": {"with s-like spin": {"all_electron_a_in_HSE06_MHz": 127, "VASP's_error_percent": {"HSE06": 2, "r²SCAN": 13, "PBEsol": 5}}, "with pure p spin": {"all_electron_a_in_HSE06_MHz": 26.2, "VASP's_error_percent": {"HSE06": 6, "r²SCAN": 67, "PBEsol": 22}}, "VASP's_error_in_b_in_HSE06_percent": 3}}, "¹⁷O": {"I": "5/2", "γ/2π_MHz/T": -5.774, "Q_barn": -0.0256, "natural_abundance_percent": 0.038, "tests_on_radicals": {"with s-like spin": {"all_electron_a_in_HSE06_MHz": -275, "VASP's_error_percent": {"HSE06": 3, "r²SCAN": 15, "PBEsol": 6}}, "with pure p spin": {"all_electron_a_in_HSE06_MHz": -58.8, "VASP's_error_percent": {"HSE06": 5, "r²SCAN": 69, "PBEsol": 19}}, "VASP's_error_in_b_in_HSE06_percent": 2}}, "⁴⁷Ti": {"I": "5/2", "γ/2π_MHz/T": -2.404, "Q_barn": 0.302, "natural_abundance_percent": 7.44, "tests_on_radicals": {"with pure d spin": {"all_electron_a_in_HSE06_MHz": 54.8, "VASP's_error_percent": {"HSE06": 21, "r²SCAN": -7}}, "with s-like spin": {"all_electron_a_in_HSE06_MHz": -40.1, "VASP's_error_percent": {"HSE06": -18, "r²SCAN": 28, "PBEsol": -20}}, "VASP's_error_in_b_in_HSE06_percent": 6}}}, "about_the_shells": "No symmetry was imposed on the runs. The approximate point group has those of the crystal's operations that keep the nearby atoms within 0.07 Å (0.2 Å in a flexible network, if its bonds match), and the main spins and their couplings within 15%, in HSE06 or on a mesh if one was run. Spins and tensors are averaged over it, since the supercell and its k-point often have less symmetry than the defect. Where they split like nuclei by more than that, the group found is too low. A shell is the nuclei of one element that lie about as far from the defect's middle and whose principal values match within about 5% of the largest, by symmetry or by chance. Its values are their mean, and its place, neighbours and axis are those of one of them. Only the defect's own atoms, those with the most spin and the most strongly coupled are given, and none that lies nearly as close to the defect's image in the next cell. The values are for one frozen structure, whose spin can be gathered on fewer atoms than ESR finds. A real centre that hops or tunnels between like distortions shows their average, and one on another of the host's sites may differ.", "approximate_point_group": "Cs", "shells": [{"nucleus": "¹⁴N", "count": 1, "role": "the defect's own and the one with the most spin in HSE06", "place_Å": "0.00 0.00 0.00", "neighbours": "1 O at 1.37 Å and 3 Ti at 1.97 to 2.69 Å", "spin_on_each_atom": {"HSE06": 0.718, "DD-PBE0": 0.698, "r²SCAN": 0.707, "PBEsol": 0.642}, "spin_in_its_sphere_in_HSE06": {"s": 0.019, "p": 0.486}, "isotropic_a_MHz": {"HSE06": 29.2, "DD-PBE0": 24.4, "r²SCAN": 49.8, "PBEsol": 16.2}, "core's_part_of_a_in_HSE06_MHz": -38.6, "axial_b_MHz": {"HSE06": 37.7, "DD-PBE0": 36.8, "r²SCAN": 38.0, "PBEsol": 33.1}, "principal_values_in_HSE06_MHz": [105, -10.7, -6.38], "axis_of_b_in_HSE06": "1.00 0.00 0.00", "quadrupole_coupling_eQVzz/h_MHz": {"HSE06": -4.78, "DD-PBE0": -4.72, "r²SCAN": -4.86, "PBEsol": -4.53}, "η_in_HSE06": 1.0}, {"nucleus": "¹⁷O", "count": 1, "place_Å": "0.00 0.96 0.97", "from_the_nearest_atom_with_the_most_spin_Å": 1.37, "neighbours": "1 N at 1.37 Å and 2 Ti at 1.96 to 2.09 Å", "spin_on_each_atom": {"HSE06": 0.26, "DD-PBE0": 0.266, "r²SCAN": 0.259, "PBEsol": 0.278}, "spin_in_its_sphere_in_HSE06": {"s": 0.005, "p": 0.215}, "isotropic_a_MHz": {"HSE06": -30.4, "DD-PBE0": -24.5, "r²SCAN": -42.7, "PBEsol": -13.2}, "core's_part_of_a_in_HSE06_MHz": 39.8, "axial_b_MHz": {"HSE06": -47.7, "DD-PBE0": -48.2, "r²SCAN": -46.6, "PBEsol": -48.2}, "principal_values_in_HSE06_MHz": [-126, 20.0, 14.8], "axis_of_b_in_HSE06": "1.00 0.00 0.00", "quadrupole_coupling_eQVzz/h_MHz": {"HSE06": -10.0, "DD-PBE0": -9.86, "r²SCAN": -10.1, "PBEsol": -9.21}, "η_in_HSE06": 0.13}, {"nucleus": "¹⁷O", "count": 2, "place_Å": "-1.89 1.52 -1.17", "from_the_nearest_atom_with_the_most_spin_Å": 2.69, "neighbours": "3 Ti at 1.90 to 1.98 Å", "spin_on_each_atom": {"HSE06": 0.016, "DD-PBE0": 0.017, "r²SCAN": 0.018, "PBEsol": 0.02}, "spin_in_its_sphere_in_HSE06": {"s": 0.001, "p": 0.013}, "isotropic_a_MHz": {"HSE06": -4.71, "DD-PBE0": -4.48, "r²SCAN": -5.72, "PBEsol": -4.1}, "core's_part_of_a_in_HSE06_MHz": 2.11, "axial_b_MHz": {"HSE06": -2.83, "DD-PBE0": -2.89, "r²SCAN": -3.08, "PBEsol": -3.07}, "principal_values_in_HSE06_MHz": [-10.4, -2.15, -1.62], "axis_of_b_in_HSE06": "-0.45 0.86 -0.22", "quadrupole_coupling_eQVzz/h_MHz": {"HSE06": -1.03, "DD-PBE0": -0.93, "r²SCAN": -0.78, "PBEsol": -0.66}, "η_in_HSE06": 0.84}, {"nucleus": "⁴⁷Ti", "count": 1, "place_Å": "-0.01 1.72 -0.97", "from_the_nearest_atom_with_the_most_spin_Å": 1.97, "neighbours": "5 O at 1.84 to 2.09 Å and 1 N at 1.97 Å", "spin_on_each_atom": {"HSE06": -0.023, "DD-PBE0": -0.02, "r²SCAN": -0.023, "PBEsol": -0.012}, "spin_in_its_sphere_in_HSE06": {"s": -0.002, "p": -0.002, "d": -0.024}, "isotropic_a_MHz": {"HSE06": 4.05, "DD-PBE0": 3.81, "r²SCAN": 6.0, "PBEsol": 3.7}, "core's_part_of_a_in_HSE06_MHz": -1.38, "axial_b_MHz": {"HSE06": 0.23, "DD-PBE0": 0.21, "r²SCAN": 0.2, "PBEsol": 0.22}, "principal_values_in_HSE06_MHz": [4.5, 3.92, 3.72], "axis_of_b_in_HSE06": "0.00 0.76 0.65", "quadrupole_coupling_eQVzz/h_MHz": {"HSE06": 32.6, "DD-PBE0": 32.0, "r²SCAN": 31.5, "PBEsol": 30.9}, "η_in_HSE06": 0.22}, {"nucleus": "⁴⁷Ti", "count": 1, "place_Å": "0.01 -0.75 1.94", "from_the_nearest_atom_with_the_most_spin_Å": 2.08, "neighbours": "5 O at 1.84 to 1.96 Å and 1 N at 2.08 Å", "spin_on_each_atom": {"HSE06": -0.009, "DD-PBE0": -0.006, "r²SCAN": -0.008, "PBEsol": 0.002}, "spin_in_its_sphere_in_HSE06": {"s": -0.001, "p": -0.002, "d": -0.011}, "isotropic_a_MHz": {"HSE06": 2.44, "DD-PBE0": 2.39, "r²SCAN": 3.98, "PBEsol": 2.56}, "core's_part_of_a_in_HSE06_MHz": -0.59, "axial_b_MHz": {"HSE06": 0.2, "DD-PBE0": 0.2, "r²SCAN": 0.19, "PBEsol": 0.25}, "principal_values_in_HSE06_MHz": [2.85, 2.25, 2.21], "axis_of_b_in_HSE06": "0.00 0.85 0.53", "quadrupole_coupling_eQVzz/h_MHz": {"HSE06": 36.0, "DD-PBE0": 35.6, "r²SCAN": 34.5, "PBEsol": 35.3}, "η_in_HSE06": 0.33}], "agreement_between_methods": {"about": "Each is against HSE06. The overlap is 1 − Σ|s − s′|/Σ(|s| + |s′|) over all atoms, and is 1 where their spins are the same. The counts and the mean are over the shells above that have a principal value of 5 MHz or more in HSE06, and the mean is of the changes' sizes, in the principal value whose axis lies nearest to that of HSE06's largest.", "DD-PBE0": {"overlap_of_the_atoms'_spins": 0.98, "shells_with_the_same_sign_of_a": "3 of 3", "same_strongest_shell": true, "mean_change_in_the_largest_principal_value_percent": 4}, "r²SCAN": {"overlap_of_the_atoms'_spins": 0.99, "shells_with_the_same_sign_of_a": "3 of 3", "same_strongest_shell": true, "mean_change_in_the_largest_principal_value_percent": 14}, "PBEsol": {"overlap_of_the_atoms'_spins": 0.93, "shells_with_the_same_sign_of_a": "3 of 3", "same_strongest_shell": true, "mean_change_in_the_largest_principal_value_percent": 12}}, "host_crystal": {"space_group": "I4_1/amd", "primitive_cell_Å": ["-3.7775 0.0000 0.0000", "0.0000 -3.7775 0.0000", "1.8888 1.8888 4.7904"], "supercell_matrix": [[2, -1, 2], [1, -2, -2], [4, 1, 1]], "nearest_image_Å": 12.8}, "run_times": ["a rough start in PBEsol or PBEsol+U, an HSE06 relaxation, and the couplings in HSE06 and then in the three other methods, in VASP (162 atoms): 12,003 s on 16 vCPUs (AMD EPYC)."]}